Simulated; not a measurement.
{"formula": "Ca3Mg3In8", "space_group": "Immm", "property": "Bader charges", "method": {"name": "r²SCAN, with Bader's analysis of the density", "program": "our DFT code", "known_error": "In our tests on over 100 crystals, our DFT code's and VASP's mean charges of an element differed by 0.01 e in the median, and by about 0.3 e at most, in perchlorates, where our DFT code's match a calculation with all the electrons."}, "notes": ["Sites are numbered by element in the order of the structure's list, and are given only where an element's atoms differ by 0.05 e or more.", "A Bader charge is not an oxidation state: in a salt it's usually smaller, and in an alloy it also counts how the atoms share the space.", "Our own script averages the atoms' charges, and gives any maximum of the density on a bond between two like atoms of a non-metal or metalloid to those atoms.", "Electrons between the atoms, as in an electride, count as an atom's unless the density has a maximum there."], "structure": {"cell": {"a": 4.724, "b": 10.886, "c": 14.101}, "sites": [["Ca", "2a", 0, 0, 0], ["Ca", "4i", 0, 0, 0.2943], ["Mg", "2d", 0.5, 0, 0.5], ["Mg", "4h", 0, 0.1835, 0.5], ["In", "8l", 0, 0.2903, 0.1422], ["In", "8l", 0, 0.3687, 0.3475]], "relaxed_in": "r²SCAN", "starting_structure": "a calculated one from the Alexandria database"}, "values": {"mean_charges_e": {"Ca": 1.37, "Mg": 1.16, "In": -0.95}, "charges_of_unlike_sites_e": {"Mg1": 1.23, "Mg2": 1.13, "In1": -1.11, "In2": -0.78}, "mean_basin_volumes_Å3": {"Ca": 16.2, "Mg": 11.2, "In": 35.0}}, "ground_state": {"method": "r²SCAN", "program": "our DFT code", "energy_above_hull_meV_per_atom": 40, "magnetic_order": "none"}, "run_times": {"this_property": ["Our DFT code, r²SCAN single point with Bader charges (14 atoms, 288 k-points): 17 s on 16 vCPUs (AMD EPYC)."]}}